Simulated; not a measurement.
{"material": "amorphous Ti₆₆Hf₁₉Y₁₅ oxide", "family": "amorphous high-κ oxides", "design": {"base": "Ti", "second": "Hf", "second_percent": 19, "third": "Y", "third_percent": 15, "fourth": null, "fourth_percent": 0, "nitrogen": 0}, "nominal_atomic_percent": {"Hf": 6.5, "O": 65.81, "Ti": 22.56, "Y": 5.13}, "method": "One cell of this glass, which learned potentials quenched from the melt and DFT then relaxed. One cell's values scatter about the glass's. Springs kept the hot anions from pairing. So fast a quench leaves more disorder than a real glass has, and the composition may really crystallise or unmix. VASP then calculated the cells in r²SCAN+rVV10 at one k-point, without spin. A cell counts as relaxed if no force is over 0.15 eV/Å. A learned potential proposes how the ions follow a strain or a field, and directions in which it slides are pinned. That can leave one cell's modulus a fifth too high. The moduli are Voigt's averages, an upper bound. Neighbours are counted within 1.32 times the cation's usual distance to its three nearest anions, and their means are over the cations. The mean bond length averages each kind of bond's median. The formation energy is from the elements' crystals and molecules, whose runs had their own cutoff and k-meshes, with no correction. The electrons' responses are plain r²SCAN's. The spectrum is of independent electrons on a finer mesh, with the empty bands raised by HSE06's shift. Tauc's line is fitted where α is 30,000 to 200,000 per cm, and no gap is given where it ends well below the cells' lowest transitions. The index is at 633 nm, from ε∞ in a finite field, with that spectrum's dispersion.", "check_against_measurements": {"summary": "Against measurements on dense films and bulk glasses of oxides and oxynitrides, this method's mean error, and its root-mean-square error in a change, were: density 1% low and 5% (45 cases); Young's modulus 18% low and 21% (29 cases); index 1% high and 3% (34 cases); dielectric constant κ 3% low and 37% (76 cases); Tauc gap 13% low and 23% (31 cases, and 1 with no value). Over amorphous materials of all sorts, they were 1% high and 2% for 50 bond lengths, and 1% high and 13% for 53 coordination numbers. No formation energy or thermal conductivity was compared.", "properties": {"density": {"bar": "met", "least_change_taken_as_resolved": "12%"}, "Young's modulus": {"bar": "missed, with an error in a change of 21% (23% among films), against a bar of 11% and 64% for predicting no change", "least_change_taken_as_resolved": "26%"}, "refractive index": {"bar": "missed, with an error in a change of 4.1% among films, against a bar of 3.5% and 19% for predicting no change", "least_change_taken_as_resolved": "7%"}, "dielectric constant κ": {"bar": "missed, with an error in a change of 37% (45% among films), against a bar of 15% and 90% for predicting no change", "least_change_taken_as_resolved": "57%"}, "Tauc gap": {"bar": "missed, with an error in a change of 23%, against a bar of 9% and 39% for predicting no change", "least_change_taken_as_resolved": "26%"}, "mean bond length": {"bar": "missed, with an error in a change of 2.7% among films, against a bar of 2% and 22% for predicting no change", "least_change_taken_as_resolved": "4%"}, "mean coordination number": {"bar": "missed, with an error in a change of 13% (15% among films), against a bar of 10% and 69% for predicting no change", "least_change_taken_as_resolved": "17%"}}}, "atoms_in_the_cell": {"Hf": 7, "O": 64, "Ti": 22, "Y": 4}, "density_g_per_cm3": 5.482, "youngs_modulus_gpa": 152.58, "mean_coordination": 6.182, "mean_bond_length_angstrom": 2.042, "formation_energy_ev_per_atom": -3.501, "static_dielectric_constant": 26.695, "refractive_index": 2.317, "tauc_gap_ev": 4.311, "bulk_modulus_gpa": 145.872, "shear_modulus_gpa": 57.548, "electronic_dielectric_constant": 5.099, "hse06_gap_between_levels_at_gamma_ev": 4.314, "failures": [], "structure_from_the_learned_potential": {"cubic_cell_side_angstrom": 10.377, "positions_angstrom": {"Hf": [[8.858, 0.617, 2.425], [6.155, 9.31, 0.552], [7.058, 8.487, 7.785], [1.947, 6.472, 5.283], [1.731, 4.005, 7.264], [6.982, 4.786, 5.958], [7.165, 8.422, 3.67]], "O": [[2.132, 2.028, 7.58], [0.254, 3.987, 3.622], [8.561, 4.665, 7.4], [2.421, 4.592, 5.497], [1.726, 5.161, 10.347], [8.455, 4.409, 10.163], [8.544, 4.717, 4.538], [5.076, 1.37, 8.59], [8.665, 7.14, 3.06], [3.747, 6.586, 4.087], [6.728, 6.311, 7.769], [7.324, 6.863, 10.366], [10.234, 9.225, 9.716], [4.057, 6.498, 8.585], [8.617, 1.204, 0.52], [7.913, 2.192, 8.725], [5.943, 0.85, 0.877], [2.597, 9.043, 3.625], [0.218, 3.683, 8.652], [10.06, 9.42, 4.33], [3.154, 7.769, 6.259], [5.138, 8.638, 4.129], [5.304, 2.695, 2.384], [2.363, 1.284, 2.62], [2.583, 4.187, 2.427], [3.13, 10.068, 7.523], [5.864, 7.817, 1.965], [7.485, 0.103, 7.577], [5.322, 8.546, 6.718], [1.286, 6.388, 3.363], [5.69, 4.673, 9.937], [4.045, 9.549, 1.399], [0.612, 8.913, 6.935], [7.921, 9.228, 1.827], [6.515, 6.492, 4.699], [5.963, 3.538, 4.687], [10.061, 0.998, 7.922], [3.454, 3.806, 8.413], [10.217, 6.733, 5.25], [3.665, 2.33, 0.396], [0.4, 2.928, 1.014], [10.172, 5.615, 1.599], [1.257, 6.103, 7.371], [5.642, 1.181, 5.833], [7.744, 9.284, 9.632], [6.09, 3.591, 7.434], [3.875, 6.451, 1.519], [4.875, 5.431, 6.281], [1.797, 0.484, 5.376], [2.109, 8.219, 9.078], [9.914, 6.385, 9.52], [8.071, 2.525, 5.964], [7.339, 0.162, 3.813], [7.778, 8.559, 5.655], [2.18, 0.499, 9.808], [10.342, 1.562, 3.575], [0.146, 3.1, 6.106], [7.957, 2.439, 2.976], [5.289, 8.719, 9.196], [1.481, 7.763, 1.143], [6.326, 5.037, 2.042], [0.347, 9.996, 1.836], [4.681, 0.801, 3.611], [8.985, 7.648, 7.674]], "Ti": [[1.447, 0.345, 7.142], [9.841, 5.781, 3.513], [9.307, 2.984, 4.537], [1.952, 6.015, 1.527], [9.593, 8.357, 5.777], [5.781, 6.091, 0.805], [9.285, 2.865, 7.514], [3.988, 8.128, 2.639], [4.228, 1.23, 1.788], [1.421, 9.462, 0.206], [8.715, 0.466, 9.137], [4.947, 7.08, 5.504], [0.519, 7.512, 8.311], [3.392, 1.823, 9.068], [6.414, 1.716, 7.401], [1.336, 2.868, 2.532], [0.019, 4.425, 0.031], [4.908, 4.919, 8.242], [3.775, 8.232, 8.141], [8.2, 5.773, 8.892], [6.213, 1.77, 4.033], [1.222, 10.265, 3.572]], "Y": [[9.327, 7.698, 0.956], [3.988, 10.086, 5.417], [4.541, 4.575, 3.406], [6.951, 2.973, 0.773]]}}, "structure_relaxed_by_dft": {"cubic_cell_side_angstrom": 10.37, "positions_angstrom": {"Hf": [[8.846, 0.546, 2.515], [6.118, 9.348, 0.551], [7.036, 8.497, 7.789], [1.911, 6.464, 5.275], [1.723, 4.018, 7.256], [6.955, 4.827, 5.939], [7.065, 8.385, 3.666]], "O": [[2.077, 2.014, 7.648], [0.19, 4.005, 3.548], [8.546, 4.642, 7.365], [2.377, 4.584, 5.473], [1.763, 5.242, 10.351], [8.477, 4.446, 10.138], [8.543, 4.733, 4.571], [5.028, 1.381, 8.571], [8.587, 7.126, 3.027], [3.675, 6.591, 4.057], [6.733, 6.313, 7.691], [7.285, 6.877, 10.256], [10.344, 8.981, 9.8], [4.125, 6.509, 8.618], [8.671, 1.171, 0.597], [7.87, 2.207, 8.77], [5.955, 0.914, 0.835], [2.591, 9.073, 3.667], [0.207, 3.714, 8.638], [9.928, 9.5, 4.31], [3.13, 7.753, 6.264], [5.079, 8.634, 4.105], [5.348, 2.729, 2.368], [2.325, 1.253, 2.587], [2.587, 4.182, 2.463], [3.094, 10.046, 7.523], [5.783, 7.789, 1.9], [7.456, 0.114, 7.585], [5.294, 8.535, 6.707], [1.242, 6.411, 3.351], [5.714, 4.606, 9.907], [4.126, 9.643, 1.436], [0.55, 8.927, 6.955], [7.828, 9.221, 1.842], [6.431, 6.461, 4.617], [5.982, 3.556, 4.681], [10.035, 0.998, 7.993], [3.438, 3.812, 8.387], [10.179, 6.785, 5.223], [3.604, 2.355, 0.408], [0.423, 2.994, 0.989], [10.209, 5.732, 1.561], [1.244, 6.096, 7.352], [5.619, 1.186, 5.837], [7.777, 9.297, 9.659], [6.081, 3.595, 7.392], [4.027, 6.166, 1.575], [4.851, 5.447, 6.272], [1.764, 0.497, 5.385], [2.151, 8.147, 9.104], [9.922, 6.348, 9.487], [8.079, 2.48, 5.978], [7.264, 0.137, 3.828], [7.727, 8.509, 5.656], [2.191, 0.415, 9.858], [10.359, 1.573, 3.539], [0.145, 3.075, 6.101], [7.981, 2.399, 3.048], [5.293, 8.776, 9.168], [2.224, 7.83, 1.366], [6.502, 5.009, 1.986], [0.355, 9.809, 1.873], [4.628, 0.88, 3.628], [8.946, 7.636, 7.722]], "Ti": [[1.426, 0.341, 7.145], [9.803, 5.825, 3.482], [9.282, 3.001, 4.512], [2.061, 5.899, 1.597], [9.549, 8.41, 5.738], [5.816, 6.019, 0.772], [9.281, 2.85, 7.489], [3.873, 8.084, 2.497], [4.262, 1.28, 1.789], [1.555, 9.338, 0.279], [8.666, 0.528, 9.177], [4.878, 7.097, 5.467], [0.514, 7.532, 8.336], [3.351, 1.806, 9.091], [6.386, 1.728, 7.401], [1.307, 2.855, 2.517], [0.017, 4.499, 0.001], [4.894, 4.902, 8.226], [3.789, 8.225, 8.129], [8.209, 5.794, 8.796], [6.2, 1.779, 4.06], [1.243, 10.273, 3.547]], "Y": [[9.146, 7.699, 0.884], [3.963, 10.079, 5.396], [4.631, 4.636, 3.349], [7.033, 2.98, 0.774]]}}, "run_times": ["melt and quench on the learned potential PET-MAD-S 1.6 (with VASP's single points, to correct its pressure), 6 runs (97 to 102 atoms): 5,842 to 8,976 s each on 4 vCPUs (AMD EPYC).", "r²SCAN+rVV10 relaxation in VASP, 6 runs (97 to 102 atoms): 380 to 4,246 s each on 16 vCPUs (AMD EPYC).", "r²SCAN response to a field in VASP, 4 runs (97 to 102 atoms): 940 to 2,120 s each on 16 vCPUs (AMD EPYC, Intel Xeon).", "r²SCAN+rVV10 force constants in VASP, 4 runs (97 to 102 atoms): 655 to 910 s each on 16 vCPUs (AMD EPYC, Intel Xeon).", "r²SCAN+rVV10 elastic constants in VASP, 6 runs (97 to 102 atoms): 906 to 2,008 s each on 16 vCPUs (AMD EPYC, Intel Xeon).", "HSE06 levels in VASP, 4 runs (97 to 102 atoms): 213 to 543 s each on 16 vCPUs (AMD EPYC, Intel Xeon).", "r²SCAN optical spectrum in VASP, 4 runs (97 to 102 atoms): 655 to 1,086 s each on 16 vCPUs (AMD EPYC)."]}